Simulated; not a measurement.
{"formula": "Na2SrUF8", "space_group": "I-4m2", "property": "magnetic ground state among collinear orders", "method": {"name": "r²SCAN+U (U = 1 eV on uranium)", "program": "dft", "known_error": "On oxides and halides of Ce and uranium we have tested it on only two measured magnets, which are too few to give its error."}, "notes": ["The moments are spins alone, and a site's is that within a sphere whose radius is about 0.4 of its atom's shortest bond.", "The values with spin–orbit coupling rest on a further run, with no atom moved and the spins started along c. All the others leave it out. A small change in an actinide's spin doesn't show that the coupling matters little.", "The moments on uranium are the spins alone, without the orbital moment, which opposes the spin and is usually as large or larger. The real moments on uranium, and their order, may be quite different, or they may vanish.", "In our tests on UO₂, CeO₂ and CeF₃, the gap in r²SCAN+U was about 1 to 3 eV too narrow (against the measured gaps in Chen and Kaltsoyannis, J. Phys. Chem. C 126, 11426, 2022; Lukens et al., Chemical Science, 2023; and Itoh et al., Journal of Luminescence, 2009).", "With spin–orbit coupling a gap in r²SCAN+U is usually too narrow, so it needn't be nearer the real one than the gap without."], "caution": "Some of these results are doubtful; see the notes after them.", "values": {"magnetic_order": "ferromagnetic", "kind_of_order_is_decided_in_this_method": false, "net_moment_μB_per_formula_unit": 2.0, "magnetisation_T": 0.13, "site_moments_μB": {"U": 1.7}, "with_spin_orbit": {"sizes_of_spin_moments_μB": {"U": 1.61}, "net_spin_moment_μB_per_formula_unit": 1.9}, "without_it_on_the_same_k_points": {"sizes_of_spin_moments_μB": {"U": 1.7}, "net_spin_moment_μB_per_formula_unit": 2.0}}, "structure": {"cell": {"a": 5.566, "c": 11.218}, "sites": [["Na", "2a", 0, 0, 0], ["Na", "2c", 0, 0.5, 0.25], ["Sr", "2b", 0, 0, 0.5], ["U", "2d", 0, 0.5, 0.75], ["F", "16j", 0.2367, 0.2609, 0.8685]], "relaxed_in": "r²SCAN+U (U = 1 eV on uranium)", "starting_structure": "a calculated one from the Alexandria database"}, "ground_state": {"method": "r²SCAN+U", "program": "dft", "energy_above_hull_meV_per_atom": 14}, "notes_on_the_results": {"notes": ["The lowest orders that were compared lie within 1 meV per magnetic atom of each other, so in this method the crystal would order only below about 10 K, if at all, unless other pairs of spins couple more strongly.", "The magnetic order is undecided, since the lowest states are too close to rank with confidence. One of them has opposed spins and no net moment, and the values are for another.", "This is the lowest state found from seven collinear starts. With the full k-points, and relaxed only where that promised a gain, the best other state, in which the share of U–U pairs that are opposed is half at 5.57 Å and half at 6.80 Å, lies within 0.1 meV per U of it.", "An order of the f orbitals strains the crystal by up to 1.2% and shifts atoms by up to 0.04 Å, which is averaged out in the structure that is given. Before that averaging, U has 8 F (4 at 2.27, 2 at 2.32 and 2 at 2.33 Å).", "The electrons with a U may settle in several states, and this is the lowest that a search found in this cell. The orbitals with a U have less symmetry than the starting structure, and the atoms were free to follow. An order of f orbitals can distort a crystal far more here than it really does. A run that starts from free atoms' orbitals, with high parallel spins, ends instead in a metal. That lies 38 meV per atom above the lowest state that a search of the orbitals finds, with both on a starting guess that a learned potential had relaxed and DFT hadn't."]}}